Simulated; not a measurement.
{"formula": "GaSb", "space_group": "F-43m", "property": "the gap and the moments in a hybrid functional", "method": {"name": "a hybrid functional, starting from the crystal as relaxed in r²SCAN+rVV10", "program": "dft", "settings": {"hybrid": "r2SCANh"}, "run_in": "r²SCANh", "as_run": ["The DFT code calculated the crystal as relaxed in r²SCAN+rVV10, with no atom moved, in r²SCANh, which has 10% exact exchange at every range, with the rest of exchange and correlation from r²SCAN."], "in_general": "Bands and any moments are made self-consistent in the hybrid from the ground state's magnetic order, with atoms held and without spin–orbit coupling. The less a crystal screens, the more exact exchange it needs. In our tests against 125 nonmagnetic solids' measured gaps, HSE06 was mostly nearer where PBE0 gave under 5 eV, which averaged 0.5 too wide. PBE0 was nearer above. Beyond 6.5 eV both fell short. The DFT code gives the levels and the moments, and our own scripts find the band edges among them."}, "notes": ["The DFT code calculated the crystal as relaxed in r²SCAN+rVV10, with no atom moved, in r²SCANh, which has 10% exact exchange at every range, with the rest of exchange and correlation from r²SCAN."], "values": {"band_gap_by_r²SCANh_in_eV": 0.95}, "structure": {"cell": {"a": 6.104}, "sites": [["Ga", "4a", 0, 0, 0], ["Sb", "4c", 0.25, 0.25, 0.25]], "relaxed_in": "r²SCAN+rVV10", "starting_structure": "a calculated one from the Materials Project"}, "notes_on_the_results": {"notes": ["Band gap (r²SCANh): 0.95 eV, direct, at Γ. r²SCAN+rVV10's own gap is 0.51 eV, and direct."]}, "run_times": {"this_calculation": ["r²SCANh single point (2 atoms, 7×7×7 k-mesh): 18 s on 16 vCPUs (Intel Xeon).", "r²SCANh single point with band energies (2 atoms, 7×7×7 k-mesh, bands at 3 k-points): 13 s on 16 vCPUs (Intel Xeon).", "Together these used 8.3 vCPU-minutes."]}}